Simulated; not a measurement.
{"formula": "Ti3PdO", "space_group": "I4/mcm", "property": "plasma frequency and Fermi velocity", "method": {"name": "r²SCAN", "program": "The DFT code and BoltzTraP2 26.3.1", "known_error": "In our tests on 28 metals, its plasma frequencies missed the measured ones by 13% in the median and were mostly too high, most of all in the magnets Fe and FeSn, at 1.7 and 2.6 times the measured."}, "notes": ["BoltzTraP2 interpolated the bands from 349 irreducible k-points. The sums over the Fermi surface are at 300 K, without spin–orbit coupling. The plasma frequency is Drude's, unscreened. All electrons are taken to have one mean free path λ, which isn't calculated. Correlations that make electrons heavier are left out.", "These are the figures of the magnetic order that is given, and can change much with that order."], "caution": "The crystal's structure or ground state is in some doubt; see the notes after the results.", "values": {"plasma_frequency_eV": 2.87, "rms_fermi_velocity_1e5_m_per_s": 2.52, "resistivity_times_mean_free_path_1e-16_ohm_m2": 16.3, "lowest_plasma_frequency_eV": 2.53, "highest_plasma_frequency_eV": 3.44, "resistivity_times_mean_free_path_along_best_axis_1e-16_ohm_m2": 12.4, "resistivity_times_mean_free_path_along_worst_axis_1e-16_ohm_m2": 19.4, "spin_polarisation_of_current_percent": -8}, "structure": {"cell": {"a": 5.67, "c": 8.5}, "sites": [["Ti", "4a", 0, 0, 0.25], ["Ti", "8h", 0.203, 0.703, 0], ["Pd", "4b", 0, 0.5, 0.25], ["O", "4c", 0, 0, 0]], "relaxed_in": "r²SCAN", "starting_structure": "a calculated one from the Materials Project"}, "ground_state": {"method": "r²SCAN", "program": "dft", "energy_above_hull_meV_per_atom": 20, "magnetic_order": "ferromagnetic", "kind_of_order_is_decided_in_this_method": false}, "notes_on_the_results": {"notes": ["The plasma frequency is 2.53 eV in the ab plane and 3.44 along c, with a root mean square of 2.87.", "The resistivity times λ is 19.4 × 10⁻¹⁶ Ω m² in the ab plane and 12.4 along c, with a harmonic mean of 16.3.", "The mean plasma frequency is 1.94 eV for the majority spin and 2.11 eV for the minority spin, which add in squares. In these sums the two spins have 0.39 and 0.28 states per eV and atom, with root-mean-square velocities of 2.24 and 2.86 × 10⁵ m/s. With one relaxation time, the current's spin polarisation is 8%, in favour of the minority spin.", "The remaining notes are on the crystal's structure and ground state.", "The magnetic order is undecided, since the lowest states are too close to rank with confidence. DFT often gives a metal weak moments that the real one lacks, so this one's may not be real."]}, "run_times": {"this_property": ["r²SCAN single point with band energies, 5 runs (10 atoms, 576 k-points, spin-polarised): from 13 s (bands at 59 k-points) to 35 s (bands at 320 k-points) on 16 vCPUs (AMD EPYC), summing to 2.0 min.", "BoltzTraP2, band interpolation and Boltzmann transport, 3 runs (10 atoms, 18 bands): from 5 s (349 irreducible k-points) to 7 s (153 irreducible k-points) on 4 vCPUs (AMD EPYC), summing to 18 s.", "Together these used 33 vCPU-minutes."]}}